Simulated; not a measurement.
{"series": "XPS lines: The electrode's outermost N site at interface 1, in a stack of amorphous Al₂O₃ between TiN(001) electrodes with 5.2 more O per nm², by what takes it", "what_changes": "what takes it. The atom with the hole differs too, as each member says", "about": "These values are gathered from the members' own records, and the series may have further members that aren't given here. A pair of members is compared in the methods that have both. The methods disagree on it if two put it in opposite orders, each by more than any stated margin, and it's otherwise too close to tell if one is within that margin. Signs are counted likewise. A percentage is null where the mean size is within the margin. Agreement between methods doesn't show that they're right.", "quantities": [{"quantity": "the change that the defect makes in an atom's O 1s binding energy, in eV", "methods_and_checks": ["XPS binding energies by ΔSCF in VASP 6.6.1, with plane waves to 420 eV and PAW potentials, in the meta-GGA r²SCAN, the meta-GGA LAK and the GGA PBEsol, each self-consistent. A binding energy is the total energy with one core electron taken from one atom, less the ground state's, with the atoms held. The valence electrons relax about the hole. The hole is spherical and has no spin, and the other core electrons are frozen, so there are no multiplets, spin–orbit splittings, satellites or widths. The structures were relaxed beforehand in our DFT code's r²SCAN. The runs have the one k-point (¼, ¼, 0), 0.2 eV of Gaussian smearing and no spin. The electron goes to the Fermi level, so the cell stays neutral. The hole's periodic images are removed by this study's own model of a Gaussian charge between grounded plates, with the oxide's calculated optical permittivity. The metal's electrons screen the hole, partly on its own atom, whose gain is counted in the bands within about 1 eV of the Fermi level. Holes are made only in the metal and within about 5.5 Å of it, since in so small a cell a further one and its images can pull the oxide's conduction band down to the Fermi level. The defect has the lowest form that a search found near its site, from starts that were built by rule or proposed by learned potentials. It's named as it was built, and its bonds show what it became. Only a few of the added and near atoms have a hole. Most near ones were picked for a bond to an added atom or for the largest change of their potential in our DFT code, so they aren't typical. The Fermi level sets its charge. Its own images are removed by that model too, with the static permittivity and a charge that is fitted to the far atoms' levels. Each binding energy is calculated as a difference from the same line in a gas, and put on an absolute scale by the measured O 1s at 539.9 eV in H₂O (as given in Huang, J. Chem. Theory Comput., 20, 7990, 2024). A shift uses no measured value. Against measurements, this study's HSE06 values (r²SCAN's at metals) were off on average by 0.32 eV (28.4%) in 55 shifts of atoms at interfaces or defects (with the right sign in 50 of the 51 of 0.3 eV or more), 0.33 eV (12.1%) in 16 shifts between layers (with the right sign in 16 of the 16 of 0.3 eV or more) and 0.42 eV (42% of a typical shift of 1 eV) in 38 lines counted from another element's or from a metal's Fermi level. Our marks are 25% with nine right signs in ten for each of the first two groups, and 0.5 eV for the third. By those, the first misses. Without GeO₂'s values, whose miss led us to change Ge's PAW file, the first group was 0.29 eV (26.6%) off, and the first misses. 49 more measured values have no calculated one. A measured peak's assignment to a bonding is itself often inferred, and some were measured on another shell, as Ga's and Ge's 3d. Of the shifts in the first two groups, O's 12 were 0.50 eV (32.1%) off. As a test of the frozen core, HSE06's shifts between gas molecules were set against all-electron ΔSCF in PySCF: O 1s was, on average over 15 shifts, 0.02 eV (1%) off. Each value is one atom's, in one small model, and atoms of one bonding differ by a few tenths of an eV in a glass. The core is frozen but for the hole."], "members": [{"member": "Al in place of N (built at N121), 2.1 Å into the amorphous Al₂O₃ from the electrode's outer plane at interface 1: O198, bonded to the added Al, with bonds to three Al and one Ti", "note": "With the defect, O198 lies 2.1 Å from its own site in the clean stack; Al313 lies 2.3 Å from the site of N121, on which it was put; O149 has moved onto the site of N121; 16 bonds beyond the defect's own atoms have formed or broken, so the changes include a rearrangement of the stack."}, {"member": "O in place of N (built at N121), in the electrode's outer plane at interface 1: O149, 3.0 Å from the defect's centre, with bonds to two Al and one Ti", "r²SCAN": 0.08, "LAK": 0.08, "PBEsol": 0.08}, {"member": "a vacancy of N (built at N121), in the electrode's outer plane at interface 1: O149, 0.1 Å from the defect's centre, with bonds to five Ti", "note": "With the defect, O198 lies 2.1 Å from its own site in the clean stack; O149 lies 3.0 Å from its own site in the clean stack; O149 has moved onto the site of N121; 7 bonds beyond the defect's own atoms have formed or broken, so the changes include a rearrangement of the stack.", "r²SCAN": 0.63, "LAK": 0.65, "PBEsol": 0.59}, {"member": "a vacancy of N (built at N121), in the electrode's outer plane at interface 1: O198, 3.0 Å from the defect's centre, with bonds to two Al and one Ti", "note": "With the defect, O198 lies 2.1 Å from its own site in the clean stack; O149 lies 3.0 Å from its own site in the clean stack; O149 has moved onto the site of N121; 7 bonds beyond the defect's own atoms have formed or broken, so the changes include a rearrangement of the stack."}]}, {"quantity": "the change that the defect makes in an atom's Ti 2p binding energy, in eV", "methods_and_checks": ["XPS binding energies by ΔSCF in VASP 6.6.1, with plane waves to 420 eV and PAW potentials, in the meta-GGA r²SCAN, the meta-GGA LAK and the GGA PBEsol, each self-consistent. A binding energy is the total energy with one core electron taken from one atom, less the ground state's, with the atoms held. The valence electrons relax about the hole. The hole is spherical and has no spin, and the other core electrons are frozen, so there are no multiplets, spin–orbit splittings, satellites or widths. The structures were relaxed beforehand in our DFT code's r²SCAN. The runs have the one k-point (¼, ¼, 0), 0.2 eV of Gaussian smearing and no spin. The electron goes to the Fermi level, so the cell stays neutral. The hole's periodic images are removed by this study's own model of a Gaussian charge between grounded plates, with the oxide's calculated optical permittivity. The metal's electrons screen the hole, partly on its own atom, whose gain is counted in the bands within about 1 eV of the Fermi level. Holes are made only in the metal and within about 5.5 Å of it, since in so small a cell a further one and its images can pull the oxide's conduction band down to the Fermi level. The defect has the lowest form that a search found near its site, from starts that were built by rule or proposed by learned potentials. It's named as it was built, and its bonds show what it became. Only a few of the added and near atoms have a hole. Most near ones were picked for a bond to an added atom or for the largest change of their potential in our DFT code, so they aren't typical. The Fermi level sets its charge. Its own images are removed by that model too, with the static permittivity and a charge that is fitted to the far atoms' levels. Each binding energy is calculated as a difference from the same line in a gas, and put on an absolute scale by the measured Ti 2p₃/₂ at 465.4 eV in TiCl₄ (as given in Kahk, Faraday Discuss., 236, 364, 2022). A shift uses no measured value. Against measurements, this study's HSE06 values (r²SCAN's at metals) were off on average by 0.32 eV (28.4%) in 55 shifts of atoms at interfaces or defects (with the right sign in 50 of the 51 of 0.3 eV or more), 0.33 eV (12.1%) in 16 shifts between layers (with the right sign in 16 of the 16 of 0.3 eV or more) and 0.42 eV (42% of a typical shift of 1 eV) in 38 lines counted from another element's or from a metal's Fermi level. Our marks are 25% with nine right signs in ten for each of the first two groups, and 0.5 eV for the third. By those, the first misses. Without GeO₂'s values, whose miss led us to change Ge's PAW file, the first group was 0.29 eV (26.6%) off, and the first misses. 49 more measured values have no calculated one. A measured peak's assignment to a bonding is itself often inferred, and some were measured on another shell, as Ga's and Ge's 3d. As a test of the frozen core, HSE06's shifts between gas molecules were set against all-electron ΔSCF in PySCF: Ti 2p was, in one shift, 0.29 eV (7%) too large. Each value is one atom's, in one small model, and atoms of one bonding differ by a few tenths of an eV in a glass. The core is frozen but for the hole."], "members": [{"member": "Al in place of N (built at N121), 2.1 Å into the amorphous Al₂O₃ from the electrode's outer plane at interface 1: Ti129, 3.2 Å from the defect's centre, with bonds to four N and two O", "note": "With the defect, O198 lies 2.1 Å from its own site in the clean stack; Al313 lies 2.3 Å from the site of N121, on which it was put; O149 has moved onto the site of N121; 16 bonds beyond the defect's own atoms have formed or broken, so the changes include a rearrangement of the stack.", "r²SCAN": -0.53, "LAK": -0.57, "PBEsol": -0.46}, {"member": "O in place of N (built at N121), in the electrode's outer plane at interface 1: Ti125, bonded to the added O, with bonds to four N and two O", "r²SCAN": 0.01, "LAK": 0.0, "PBEsol": 0.02}, {"member": "a vacancy of N (built at N121), in the electrode's outer plane at interface 1: Ti128, 2.2 Å from the defect's centre, with bonds to four N and two O", "note": "With the defect, O198 lies 2.1 Å from its own site in the clean stack; O149 lies 3.0 Å from its own site in the clean stack; O149 has moved onto the site of N121; 7 bonds beyond the defect's own atoms have formed or broken, so the changes include a rearrangement of the stack.", "r²SCAN": -0.05, "LAK": -0.06, "PBEsol": -0.03}], "agreement": {"margin": 0.1, "all methods": {"on_each_member's_sign": {"agree": 1, "disagree": 0, "too_close_to_tell": 2}, "on_each_pair's_order": {"agree": 2, "disagree": 0, "too_close_to_tell": 1}}, "LAK against r²SCAN": {"on_each_member's_sign": {"agree": 1, "disagree": 0, "too_close_to_tell": 2}, "on_each_pair's_order": {"agree": 2, "disagree": 0, "too_close_to_tell": 1}, "mean_difference": -0.02, "mean_absolute_difference_as_percent_of_the_mean_size": 10.2, "mean_absolute_difference_in_changes_between_members_as_percent_of_their_mean_size": 5.6}, "PBEsol against r²SCAN": {"on_each_member's_sign": {"agree": 1, "disagree": 0, "too_close_to_tell": 2}, "on_each_pair's_order": {"agree": 2, "disagree": 0, "too_close_to_tell": 1}, "mean_difference": 0.0333, "mean_absolute_difference_as_percent_of_the_mean_size": 16.9, "mean_absolute_difference_in_changes_between_members_as_percent_of_their_mean_size": 11.1}}}]}